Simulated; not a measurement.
{"formula": "C15H16IN3O5", "space_group": "P-1", "property": "relaxed structure and formation energy", "method": {"name": "r²SCAN+rVV10", "program": "dft", "known_error": "On molecular and organic crystals with hydrogen in our tests, none with a Hubbard U, it put 14 formation energies 0.1 eV per atom below their measured enthalpies, and made volumes 5% too small, on average. Its competing phases and elements may have used any of our builds. Put on one zero, their energies agreed within 0.13 meV per atom in nine of ten, but about one magnetic run in fifty ended in another state."}, "notes": ["The values with spin–orbit coupling rest on a further run, with no atom moved. All the others leave it out.", "The hull is built from a list of measured and predicted phases of these elements, in the same method. Most of those were relaxed by a learned potential and then loosely by DFT, which in a few left the potential's cell as it was.", "The formation energy leaves out zero-point energy, which matters with so much hydrogen.", "The cohesive energy is relative to free atoms, and not to free molecules.", "An organic compound can lie far above the hull and still keep, since its bonds change only over high barriers.", "The groups are judged by their atoms' distances, and leave out bonds to metals.", "A label such as C1 counts that element's sites, in the structure's order.", "The formation energy is relative to graphite, H₂ molecules, O₂ molecules, N₂ molecules and solid I₂.", "Our list of phases has no other structure of this formula, so none was compared.", "In a crystal of molecules, the gap in r²SCAN+rVV10 was typically 35 to 45% narrower than by G₀W₀ in our tests.", "With spin–orbit coupling a gap in r²SCAN+rVV10 is usually too narrow, so it needn't be nearer the real one than the gap without."], "caution": "Some of these results are doubtful; see the notes after them.", "structure": {"cell": {"a": 7.926, "b": 9.546, "c": 11.003, "alpha": 105.95, "beta": 92.32, "gamma": 98.43}, "sites": [["C", "2i", 0.0092, 0.2718, 0.2797], ["C", "2i", 0.0119, 0.5794, 0.736], ["C", "2i", 0.024, 0.6086, 0.1546], ["C", "2i", 0.0599, 0.4755, 0.1695], ["C", "2i", 0.0852, 0.3139, 0.7674], ["C", "2i", 0.1176, 0.4987, 0.6557], ["C", "2i", 0.1552, 0.367, 0.6717], ["C", "2i", 0.1675, 0.0583, 0.2626], ["C", "2i", 0.1734, 0.2107, 0.2428], ["C", "2i", 0.2468, 0.9398, 0.7598], ["C", "2i", 0.2714, 0.9377, 0.6268], ["C", "2i", 0.2991, 0.7859, 0.4225], ["C", "2i", 0.3259, 0.0352, 0.8734], ["C", "2i", 0.3923, 0.6228, 0.9561], ["C", "2i", 0.4654, 0.162, 0.8949], ["H", "2i", 0.0072, 0.7268, 0.6223], ["H", "2i", 0.0822, 0.6526, 0.0827], ["H", "2i", 0.0856, 0.9792, 0.1831], ["H", "2i", 0.113, 0.2101, 0.7784], ["H", "2i", 0.143, 0.4145, 0.1069], ["H", "2i", 0.1727, 0.5411, 0.5816], ["H", "2i", 0.1821, 0.0632, 0.4438], ["H", "2i", 0.2018, 0.2067, 0.1461], ["H", "2i", 0.2031, 0.8281, 0.3758], ["H", "2i", 0.2393, 0.3061, 0.6103], ["H", "2i", 0.2937, 0.0253, 0.2573], ["H", "2i", 0.2742, 0.6625, 0.9391], ["H", "2i", 0.2919, 0.668, 0.3799], ["H", "2i", 0.3799, 0.571, 0.0327], ["H", "2i", 0.4265, 0.8448, 0.4202], ["H", "2i", 0.4231, 0.5472, 0.8696], ["O", "2i", 0.0937, 0.0497, 0.376], ["O", "2i", 0.2622, 0.8012, 0.5534], ["O", "2i", 0.3009, 0.049, 0.5929], ["O", "2i", 0.436, 0.8202, 0.1827], ["O", "2i", 0.4677, 0.2548, 0.0112], ["N", "2i", 0.1332, 0.8419, 0.7961], ["N", "2i", 0.1403, 0.8747, 0.9234], ["N", "2i", 0.2574, 0.9899, 0.9701], ["I", "2i", 0.3904, 0.361, 0.3583]], "relaxed_in": "r²SCAN+rVV10", "before_relaxation": {"source": "a measured one from the Crystallography Open Database", "space_group": "P-1", "cell": {"a": 8.05, "b": 9.694, "c": 11.189, "alpha": 106.43, "beta": 91.8, "gamma": 98.61}, "sites": [["C", "2i", 0.0087, 0.2704, 0.2796], ["C", "2i", 0.0133, 0.5832, 0.7366], ["C", "2i", 0.0247, 0.6023, 0.1564], ["C", "2i", 0.0587, 0.4706, 0.1705], ["C", "2i", 0.0824, 0.3199, 0.7662], ["C", "2i", 0.1182, 0.5029, 0.6575], ["C", "2i", 0.1536, 0.3723, 0.6726], ["C", "2i", 0.1698, 0.0619, 0.2616], ["C", "2i", 0.1731, 0.2127, 0.2435], ["C", "2i", 0.2439, 0.9405, 0.7604], ["C", "2i", 0.2707, 0.9385, 0.6288], ["C", "2i", 0.3015, 0.7873, 0.427], ["C", "2i", 0.3213, 0.0342, 0.8722], ["C", "2i", 0.3955, 0.6303, 0.9577], ["C", "2i", 0.461, 0.1588, 0.8937], ["H", "2i", 0.0028, 0.7236, 0.6322], ["H", "2i", 0.074, 0.6384, 0.0949], ["H", "2i", 0.1044, 0.9889, 0.1915], ["H", "2i", 0.1065, 0.2332, 0.7771], ["H", "2i", 0.1295, 0.4186, 0.1178], ["H", "2i", 0.1649, 0.5371, 0.5942], ["H", "2i", 0.166, 0.066, 0.4252], ["H", "2i", 0.1878, 0.2062, 0.1556], ["H", "2i", 0.2187, 0.8259, 0.3881], ["H", "2i", 0.2246, 0.3202, 0.6202], ["H", "2i", 0.2837, 0.0408, 0.2631], ["H", "2i", 0.2937, 0.6674, 0.9473], ["H", "2i", 0.297, 0.6859, 0.3834], ["H", "2i", 0.386, 0.5836, 0.0228], ["H", "2i", 0.4116, 0.8397, 0.4239], ["H", "2i", 0.4135, 0.5609, 0.8809], ["O", "2i", 0.0985, 0.0534, 0.3746], ["O", "2i", 0.2669, 0.803, 0.557], ["O", "2i", 0.2967, 0.0478, 0.5958], ["O", "2i", 0.441, 0.8252, 0.1826], ["O", "2i", 0.4635, 0.2505, 0.009], ["N", "2i", 0.1303, 0.8435, 0.7953], ["N", "2i", 0.1361, 0.876, 0.9214], ["N", "2i", 0.2526, 0.9905, 0.9681], ["I", "2i", 0.3827, 0.3626, 0.3585]]}}, "values": {"formation_energy_eV_per_atom": -0.222, "energy_above_hull_meV_per_atom": 296, "cohesive_energy_eV_per_atom": 4.8, "band_gap_eV": 3.39, "gap_is_direct": true, "least_direct_gap_eV": 3.39, "density_g_per_cm3": 1.87, "volume_Å3_per_atom": 9.86, "magnetic_order": "none", "formation_energy_with_spin_orbit_eV_per_atom": -0.222, "band_gap_with_spin_orbit_eV": 3.28, "least_direct_gap_with_spin_orbit_eV": 3.28, "covalent_groups_of_non_metals_per_formula_unit": {"C15H16IN3O5": 1}, "dimensions_of_bonding": 0, "is_polar": false, "nearest_neighbours_Å": {"H–O": 0.97, "C–H": 1.08, "C–O": 1.21, "N–N": 1.3, "C–N": 1.35, "C–C": 1.39, "C–I": 2.17}, "neighbours": {"C1": "1 H at 1.09 Å, 1 N at 1.49 Å and 2 C at 1.51 and 1.53 Å", "C2": "3 C (1 at 1.39, 1 at 1.40 and 1 at 1.51 Å)", "C3, C4, C5, C6 and C7": "1 H at 1.08 to 1.09 Å and 2 C at 1.39 to 1.40 Å (C–C–C 120 to 121°)", "C8": "2 H at 1.09 and 1.10 Å (106° apart), 1 O at 1.42 Å and 1 C at 1.52 Å (O–C–C 112°)", "C9": "1 H at 1.09 Å, 2 C at 1.52 and 1.53 Å (C–C–C 111°) and 1 I at 2.17 Å", "C10 and C13": "1 N at 1.35 to 1.36 Å and 2 C at 1.39 to 1.48 Å", "C11 and C15": "2 O at 1.21 to 1.34 Å (125 to 126° apart) and 1 C at 1.47 to 1.48 Å", "C12 and C14": "3 H at 1.09 Å and 1 O at 1.44 to 1.45 Å", "H1, H2, H3, H4, H5, H6, H8, H9, H10, H11, H12, H13, H14, H15 and H16": "1 C at 1.08 to 1.10 Å", "H7": "1 O at 0.97 Å, facing 1 O at 1.91 Å (O–H···O 162°)", "O1": "1 H at 0.97 Å and 1 C at 1.42 Å", "O2 and O5": "2 C at 1.32 to 1.45 Å (115 to 116° apart)", "O3 and O4": "1 C at 1.21 Å", "N1": "1 N at 1.35 Å and 2 C at 1.35 and 1.49 Å", "N2": "2 N at 1.30 and 1.35 Å (108° apart)", "N3": "1 N at 1.30 Å and 1 C at 1.36 Å (N–N–C 109°)", "I": "1 C at 2.17 Å"}, "lowest_mixture_of_other_formulas": [{"formula": "(NH4)2CO3·H2O", "space_group": "Pnma", "share_of_atoms": 0.425, "formation_energy_eV_per_atom": -0.855, "structure_is_from": "OQMD"}, {"formula": "C", "share_of_atoms": 0.35}, {"formula": "NH4I", "space_group": "P4/nmm", "share_of_atoms": 0.15, "formation_energy_eV_per_atom": -0.499, "structure_is_from": "the Materials Project"}, {"formula": "H2O", "space_group": "R-3", "share_of_atoms": 0.075, "formation_energy_eV_per_atom": -1.067, "structure_is_from": "the Materials Project"}], "energy_above_that_mixture_meV_per_atom": 296}, "measured": ["Measured at 100 K: a = 8.050 Å, b = 9.694 Å, c = 11.189 Å, α = 106.43°, β = 91.80° and γ = 98.61° (Fun et al., Acta Crystallographica E, 2012; COD 2234657). The relaxed volume is 4.4% smaller. In the measured cell, the relaxed fractional coordinates put every atom but H within 0.07 Å of its measured place, and every H within 0.26 Å. A measured place of H is often rough, above all where it was found with X-rays, which hardly see H and put it too near the atom that it is bonded to."], "notes_on_the_results": {"notes": ["DFT reaches this structure both by itself and after a learned potential has taken the relaxation's first steps. No distortion of lower symmetry was looked for, except any that an order of spins or orbitals brings, so the crystal may be unstable against one.", "The strongest bonds, judged by their lengths, form separate C₁₅H₁₆O₅N₃I groups, and the shortest contact between those is H–O at 1.91 Å. Between atoms other than H it is O–O at 2.84 Å.", "No moments survive from a start with parallel spins.", "The band gap is direct, at the zone-boundary point k = (0, 0.5, −0.5). The valence bands are as high at the zone-boundary point k = (0, 0.5, 0), to within 0.01 eV. Here k is in the reciprocal axes of the conventional cell.", "Its band edges weren't searched for again with spin–orbit coupling, so its gap with that may be too wide."]}, "run_times": {"relaxation_and_ground_state": ["The learned potential PET-MAD, first guess at the structure, which DFT may not use (80 atoms): 45 s on 4 vCPUs (AMD EPYC).", "r²SCAN+rVV10 single point, 3 runs (80 atoms, 12 k-points): from 10 s to 16 s (spin-polarised) on 16 vCPUs (Intel Xeon), summing to 39 s.", "r²SCAN+rVV10 relaxation, 3 runs (80 atoms): from 30 s (60 k-points, 2 steps) to 49 s (8 k-points, 13 steps) on 16 vCPUs (Intel Xeon), summing to 2.0 min.", "r²SCAN+rVV10 single point with band energies, 2 runs (80 atoms, 12 k-points): 12 s (bands at 15 k-points) and 43 s (bands at 65 k-points) on 16 vCPUs (Intel Xeon).", "r²SCAN+rVV10+SOC single point with band energies (80 atoms, 12 k-points, bands at 12 k-points): 57 s on 16 vCPUs (Intel Xeon).", "Together these used 75 vCPU-minutes."]}}